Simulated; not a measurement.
{"formula": "CaLaIrPd", "space_group": "F-43m", "property": "plasma frequency and Fermi velocity", "method": {"name": "r²SCAN", "program": "The DFT code and BoltzTraP2 26.3.1", "known_error": "In our tests on 28 metals, its plasma frequencies missed the measured ones by 13% in the median and were mostly too high, most of all in the magnets Fe and FeSn, at 1.7 and 2.6 times the measured."}, "notes": ["BoltzTraP2 interpolated the bands from 511 irreducible k-points. The sums over the Fermi surface are at 300 K, without spin–orbit coupling. The plasma frequency is Drude's, unscreened. All electrons are taken to have one mean free path λ, which isn't calculated. Correlations that make electrons heavier are left out."], "structure": {"cell": {"a": 7.067}, "sites": [["Ca", "4a", 0, 0, 0], ["La", "4b", 0.5, 0.5, 0.5], ["Ir", "4c", 0.25, 0.25, 0.25], ["Pd", "4d", 0.75, 0.75, 0.75]], "relaxed_in": "r²SCAN", "starting_structure": "a calculated one from the Alexandria database"}, "values": {"plasma_frequency_eV": 2.04, "rms_fermi_velocity_1e5_m_per_s": 4.08, "resistivity_times_mean_free_path_1e-16_ohm_m2": 51.4}, "ground_state": {"method": "r²SCAN", "program": "dft", "energy_above_hull_meV_per_atom": 97, "magnetic_order": "none"}, "notes_on_the_results": {"notes": ["On their own k-mesh, these sums have 0.21 states per eV and atom at the Fermi level."]}, "run_times": {"this_property": ["r²SCAN single point with band energies, 7 runs (4 atoms, 8×8×8 k-mesh): from 9 s (bands at 45 k-points) to 28 s (bands at 511 k-points) on 4 vCPUs (Intel Xeon), summing to 2.4 min.", "BoltzTraP2, band interpolation and Boltzmann transport, 4 runs (4 atoms, 3 bands): from 7 s (45 irreducible k-points) to 10 s (511 irreducible k-points) on 4 vCPUs (AMD EPYC), summing to 34 s.", "Together these used 12 vCPU-minutes."]}}